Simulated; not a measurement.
{"formula": "Sr7CaPd2O12", "space_group": "R32", "property": "band gap under pressure", "method": {"name": "r²SCAN, from cells of slightly less and more volume with the shape and atoms relaxed, at 0 K", "program": "dft", "known_error": "In our tests of r²SCAN on nine mostly stiff crystals without moments, the gap's dE/d ln V was on average 1.0 eV from the measured one and its dE/dP 7 meV per GPa, though a soft crystal's error per GPa can be many times that."}, "notes": ["The remaining notes are on the crystal's structure and ground state.", "In our tests on compounds of Rh, Ir, Pd, Pt or Au with oxygen or a halogen, the gap in r²SCAN was typically 30 to 50% narrower than HSE06's, which may itself be too wide."], "caution": "Some of these results are doubtful; see the notes after them.", "structure": {"cell": {"a": 9.721, "c": 11.686}, "sites": [["Sr", "3a", 0, 0, 0], ["Sr", "9d", 0.3686, 0, 0], ["Sr", "9e", 0.6336, 0, 0.5], ["Ca", "3b", 0, 0, 0.5], ["Pd", "6c", 0, 0, 0.2536], ["O", "18f", 0.0255, 0.1833, 0.1518], ["O", "18f", 0.0254, 0.8445, 0.643]], "relaxed_in": "r²SCAN", "starting_structure": "a guess, made by putting other elements into another crystal's structure, and relaxing or resizing it with learned potentials"}, "values": {"gap_slope_with_pressure_meV_per_GPa": 5.2, "gap_slope_with_log_volume_eV": -0.56, "least_direct_gap_slope_with_log_volume_eV": -0.56, "hydrostatic_bulk_modulus_GPa": 107}, "ground_state": {"method": "r²SCAN", "program": "dft", "energy_above_hull_meV_per_atom": 0, "band_gap_eV": 2.11, "magnetic_order": "none"}, "notes_on_the_results": {"notes": ["With 2% less and more volume (steps of 0.02 in ln V), and the shape and atoms relaxed, the pressure changes by +2.24 and −2.04 GPa, which is a bulk modulus of 107 GPa. Each 1% of volume changes a by 0.37% and c by 0.26%.", "The r²SCAN gap changes by +11 meV when squeezed and by −11 meV when stretched, so dE/d ln V is −0.56 eV and dE/dP is 5.2 meV per GPa.", "The gap stays direct, so the least direct gap has nearly the same slope.", "A slope of under 1 eV in the volume is within the method's error, so even its sign is unsure."]}, "run_times": {"this_property": ["r²SCAN relaxation in a fixed cell, 5 runs (22 atoms, 128 k-points): from 15 s (1 step) to 31 s (4 steps) on 16 vCPUs (AMD EPYC), summing to 1.9 min.", "r²SCAN single point with band energies, 3 runs (22 atoms, 32 k-points, bands at 24 k-points): 25 to 32 s each on 4 vCPUs (AMD EPYC), summing to 88 s.", "Together these used 35 vCPU-minutes."]}}